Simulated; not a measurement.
{"formula": "Ag3AlS3", "space_group": "P2_1/c", "property": "refractive index and optical absorption", "method": {"name": "r²SCAN by independent particles, moved to HSE06's gap, without excitons, local fields, phonons or spin–orbit coupling", "program": "dft", "known_error": "In our tests on 54 crystals with direct gaps over 1.2 eV, it missed the refractive index measured below the gap by 3% on average, while Abbe numbers were about a quarter too high, and absorption near the edge was often only half the measured."}, "notes": ["The onsets share the error of HSE06's gap. In our tests on 80 compounds of Cu or Ag, HSE06 missed the measured gap by 0.35 eV on average, and was usually too narrow.", "The remaining notes are on the crystal's structure and ground state.", "r²SCAN puts Cu's and Ag's filled d levels too high, so such a compound's gap is typically 0.6 to 1.1 eV too narrow, and can close."], "caution": "Some of these results are doubtful; see the notes after them.", "structure": {"cell": {"a": 6.446, "b": 6.67, "c": 13.316, "beta": 92.47}, "sites": [["Ag", "4e", 0.0394, 0.1137, 0.1925], ["Ag", "4e", 0.3172, 0.0553, 0.917], ["Ag", "4e", 0.3456, 0.678, 0.7972], ["Al", "4e", 0.145, 0.5952, 0.0791], ["S", "4e", 0.2104, 0.0606, 0.4316], ["S", "4e", 0.2642, 0.068, 0.7191], ["S", "4e", 0.2673, 0.5948, 0.5863]], "relaxed_in": "r²SCAN", "starting_structure": "a calculated one from the Alexandria database"}, "values": {"refractive_index_at_long_wavelengths": 2.55, "electronic_permittivity": 6.5, "refractive_index_at_589_nm": 2.82, "refractive_index_at_589_nm_by_polarisation": {"at 37° from a": 2.72, "along b": 2.78, "at 34° from c": 2.95}, "birefringence_at_long_wavelengths": 0.137, "birefringence_at_589_nm": 0.222, "abbe_number": null, "onset_of_direct_absorption_at_1_per_μm_eV": 1.94, "onset_above_band_gap_eV": 0.48, "onset_of_direct_absorption_at_10_per_μm_eV": 3.04, "direct_absorption_at_589_nm_per_μm": 1.7, "efficiency_of_an_ideal_solar_cell_0.5_μm_thick_by_direct_absorption_percent": 17.0}, "ground_state": {"method": "r²SCAN", "program": "dft", "energy_above_hull_meV_per_atom": 41, "magnetic_order": "none"}, "notes_on_the_results": {"notes": ["Every transition is moved up by 0.59 eV, which makes the least direct gap 1.80 eV, as in HSE06. The band gap in HSE06 is 1.46 eV, and without phonons nothing is absorbed between the two.", "The transition across r²SCAN's least direct gap, at Γ, is allowed: its Kane energy 2|p|²/m is 1.08 eV, as a mean over polarisations.", "Some polarisation reaches 1 per μm at 1.82 eV, and at 2.42 eV all of them do, a spread of 0.60 eV. The first polarisation lies along b and the last at 29° from c, 90° apart.", "Up to 9 eV, the mean ε₂, smoothed by 0.1 eV, has a peak of 7.4 at 5.8 eV.", "Light of 589 nm lies above the direct gap, so the index there is the real part of a complex one, which we haven't tested and which can change fast with the wavelength. The mean index rises by 0.1295 from 656 to 486 nm, for an Abbe number of 14.0, which doesn't count, since the crystal absorbs at or near those wavelengths.", "Sunlight (AM1.5G) offers 30.5 mA/cm² above the band gap of 1.46 eV, of which a film 500 nm thick on a mirror, with no reflection at its front, absorbs 16.1 by direct transitions. With only the radiative loss of a perfect absorber with that gap, a film's efficiency would be 17.0%. With so indirect a gap a real film also absorbs with a phonon's help, as silicon does, and could be far more efficient."]}, "run_times": {"this_property": ["HSE06 single point with band energies (28 atoms, 24 k-points, bands at 3 k-points): 43 s on 32 vCPUs (AMD EPYC).", "r²SCAN single point with independent-particle optics (28 atoms, 64 k-points, 265 bands, k·p interpolation between the k-points): 56 s on 16 vCPUs (AMD EPYC).", "r²SCAN single point with independent-particle optics (28 atoms, 64 k-points, 1 k-point for the optics, 40 empty bands): 28 s on 16 vCPUs (AMD EPYC).", "Together these used 45 vCPU-minutes."]}}